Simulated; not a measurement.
{"formula": "Ba3Bi2ZnO9", "space_group": "P-3m1", "property": "plasma frequency and Fermi velocity", "method": {"name": "r²SCAN", "program": "The DFT code and BoltzTraP2 26.3.1", "known_error": "In our tests on 28 metals, its plasma frequencies missed the measured ones by 13% in the median and were mostly too high, most of all in the magnets Fe and FeSn, at 1.7 and 2.6 times the measured."}, "notes": ["BoltzTraP2 interpolated the bands from 724 irreducible k-points. The sums over the Fermi surface are at 300 K, without spin–orbit coupling. The plasma frequency is Drude's, unscreened. All electrons are taken to have one mean free path λ, which isn't calculated. Correlations that make electrons heavier are left out."], "caution": "Some of these results are doubtful; see the notes after them.", "structure": {"cell": {"a": 5.933, "c": 7.294}, "sites": [["Ba", "1a", 0, 0, 0], ["Ba", "2d", "1/3", "2/3", 0.3424], ["Bi", "2d", "1/3", "2/3", 0.8221], ["Zn", "1b", 0, 0, 0.5], ["O", "3e", 0.5, 0, 0], ["O", "6i", 0.1652, 0.8348, 0.6676]], "relaxed_in": "r²SCAN", "starting_structure": "a calculated one, made by putting other elements into a structure from the Materials Project or the Crystallography Open Database and relaxing it with the learned potential PET-OMat"}, "values": {"plasma_frequency_eV": 1.06, "rms_fermi_velocity_1e5_m_per_s": 2.44, "resistivity_times_mean_free_path_1e-16_ohm_m2": 162, "lowest_plasma_frequency_eV": 1.01, "highest_plasma_frequency_eV": 1.08, "resistivity_times_mean_free_path_along_best_axis_1e-16_ohm_m2": 147, "resistivity_times_mean_free_path_along_worst_axis_1e-16_ohm_m2": 205}, "ground_state": {"method": "r²SCAN", "program": "dft", "energy_above_hull_meV_per_atom": 0, "magnetic_order": "none"}, "notes_on_the_results": {"notes": ["The plasma frequency is 1.08 eV in the ab plane and 1.01 along c, with a root mean square of 1.06. On their own k-mesh, these sums have 0.11 states per eV and atom at the Fermi level.", "The resistivity times λ is 147 × 10⁻¹⁶ Ω m² in the ab plane and 205 along c, with a harmonic mean of 162.", "In this method it has few carriers, whose number rests on a slight overlap of the bands, so these figures are only rough.", "The remaining notes are on the crystal's structure and ground state.", "The ground state's bands, in r²SCAN, touch or overlap only slightly, and that functional can close a real gap.", "Spin–orbit coupling takes the ground state's density of states at the Fermi level from 0.09 to 0.07 per eV per atom."]}, "run_times": {"this_property": ["r²SCAN single point with band energies, 7 runs (15 atoms, 288 k-points): from 12 s (bands at 55 k-points) to 39 s (bands at 724 k-points) on 16 vCPUs (AMD EPYC), summing to 2.6 min.", "BoltzTraP2, band interpolation and Boltzmann transport, 4 runs (15 atoms, 8 bands): from 3 s (55 irreducible k-points) to 6 s (724 irreducible k-points) on 4 vCPUs (AMD EPYC), summing to 16 s.", "Together these used 42 vCPU-minutes."]}}